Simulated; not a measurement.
{"formula": "Bi2Ti2O7", "space_group": "Fd-3m", "property": "band gap", "method": {"name": "HSE06, without phonons or spin–orbit coupling, but for the values that name the coupling", "program": "dft", "known_error": "In our tests on 25 oxides of early transition metals to which it gave 2 to 4 eV, HSE06 missed the measured gap, mostly an edge of absorption, by 0.4 eV on average, and was usually too wide."}, "notes": ["The change that spin–orbit coupling makes to the gap is from HSE06 made self-consistent with it."], "structure": {"origin_choice": 2, "cell": {"a": 10.322}, "sites": [["Bi", "16c", 0, 0, 0], ["Ti", "16d", 0.5, 0.5, 0.5], ["O", "8a", 0.125, 0.125, 0.125], ["O", "48f", 0.4264, 0.125, 0.125]], "relaxed_in": "r²SCAN", "starting_structure": "a calculated one from the Materials Project"}, "values": {"band_gap_eV": 3.9, "gap_type": "direct", "valence_top_at": "X", "conduction_bottom_at": "X", "least_direct_gap_eV": 3.9, "band_gap_with_spin_orbit_eV": 3.38, "least_direct_gap_with_spin_orbit_eV": 3.38}, "measured": ["Measured: band gap 2.9 eV (powder).", "Measured: band gap 2.8 eV (pyrochlore, approximate).", "Measured: band gap 3.0 eV."], "ground_state": {"method": "r²SCAN", "program": "dft", "energy_above_hull_meV_per_atom": 56, "band_gap_eV": 3.06, "band_gap_with_spin_orbit_eV": 2.63, "magnetic_order": "none"}, "notes_on_the_results": {"notes": ["The remaining notes are on the crystal's structure and ground state.", "Another structure of this formula, one from the Materials Project in space group Pna2_1, lies 38 meV per atom below the crystal."]}, "run_times": {"this_property": ["HSE06 single point with band energies, 2 runs (22 atoms): 18 s (3×3×3 k-mesh, bands at 3 k-points) and 25 s (16 k-points, bands at 1 k-point) on 16 vCPUs.", "HSE06+SOC single point with band energies (22 atoms, 16 k-points, bands at 1 k-point): 88 s on 32 vCPUs (Intel Xeon).", "Together these used 58 vCPU-minutes."]}}